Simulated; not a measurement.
{"formula": "Ba3Ta2Se9", "space_group": "P2_1/c", "property": "the band gap in LAK, TASK, mTASK or HLE17, semilocal stand-ins for a hybrid", "method": {"name": "a meta-GGA made for gaps, starting from the crystal as relaxed in r²SCAN+rVV10", "program": "VASP 6.6.1", "settings": {"functional": "TASK"}, "run_in": "TASK", "in_general": "Each meta-GGA is self-consistent on the ground state's structure and magnetic order, without spin–orbit coupling. Against measured gaps, our mean signed errors for s–p semiconductors and for insulators over 4.5 eV were: TASK +0.1 and −0.5 eV, mTASK +0.4 and +0.5, LAK −0.2 and −2.4, HLE17 −0.3 and −1.7, and r²SCAN −0.6 and −2.5. All were low for oxides with empty d shells, and TASK averaged −0.7 in oxides and fluorides. VASP gives the levels, and our own scripts find the band edges. Any check in GPAW calls Libxc through a wrapper of our own for LAK and HLE17, and makes some of its PAW files afresh."}, "structure": {"cell": {"a": 7.366, "b": 12.394, "c": 17.605, "beta": 97.38}, "sites": [["Ba", "4e", 0.2381, 0.0871, 0.0848], ["Ba", "4e", 0.2475, 0.0638, 0.4175], ["Ba", "4e", 0.2505, 0.7477, 0.7472], ["Ta", "4e", 0.2163, 0.0624, 0.8508], ["Ta", "4e", 0.2757, 0.0682, 0.6527], ["Se", "4e", -0.0006, 0.0232, 0.2501], ["Se", "4e", 0.0073, 0.652, 0.5808], ["Se", "4e", 0.0084, 0.1932, 0.6175], ["Se", "4e", 0.195, 0.5841, 0.0703], ["Se", "4e", 0.2467, 0.2304, 0.7553], ["Se", "4e", 0.3185, 0.5787, 0.4385], ["Se", "4e", 0.4624, 0.21, 0.8798], ["Se", "4e", 0.4954, 0.5136, 0.2566], ["Se", "4e", 0.4897, 0.1611, 0.5816]], "relaxed_in": "r²SCAN+rVV10", "starting_structure": "a measured one from the Crystallography Open Database"}, "values": {"band_gap_in_TASK_in_eV": 1.95, "excess_of_the_least_direct_gap_over_the_band_gap_in_TASK_in_eV": 0}, "notes_on_the_results": {"notes": ["Band gap in TASK, by VASP, on the structure that r²SCAN+rVV10 gave: 1.95 eV, direct, at Γ.", "Band gap in r²SCAN+rVV10 itself, by our DFT code in the ground state: 1.51 eV, direct, at Γ."]}, "run_times": {"this_calculation": ["VASP, TASK ground state and band-edge search (56 atoms, 6 k-points): 94 min on 60 vCPUs (AMD EPYC)."]}}